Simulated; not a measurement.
{"formula": "Pd2TiTe3", "space_group": "P2_1/m", "property": "one free layer's structure and bands, and the energy to peel it off the crystal", "method": {"name": "r²SCAN+rVV10", "program": "dft", "known_error": "In our tests its exfoliation energies lay within the wide scatter of measurements for three crystals and 35% under the one measurement for a fourth, and of gapless layers only graphene has been compared, whose work function it put 0.3 eV too low."}, "notes": ["The layer's values leave out spin–orbit coupling.", "The shortest contact between the crystal's layers is Te–Te.", "The layer was relaxed with about 14 Å of vacuum between its images, keeping its symmetry, and wasn't tested for distortions or unstable vibrations. Its cell is converged to about 0.3% by its stress, with any steps made between relaxations in fixed cells.", "The space group and the ground state are the bulk crystal's, as are the sizes of the errors in the later notes, though their warnings about the method hold for the layer too."], "structure": {"free_layer": {"layer_group_in_its_standard_setting": "p2_1/m11", "cell": {"a": 3.82, "b": 11.299, "gamma": 90.0}, "columns": ["element", "x", "y", "height_Å"], "atoms": [["Pd", 0.75, 0.5258, -0.894], ["Pd", 0.75, 0.908, -0.104], ["Pd", 0.25, 0.092, 0.104], ["Pd", 0.25, 0.4742, 0.894], ["Ti", 0.25, 0.7038, -0.019], ["Ti", 0.75, 0.2962, 0.019], ["Te", 0.75, 0.7419, -1.999], ["Te", 0.25, 0.3933, -1.933], ["Te", 0.75, 0.11, -1.68], ["Te", 0.25, 0.89, 1.68], ["Te", 0.75, 0.6067, 1.933], ["Te", 0.25, 0.2581, 1.999]], "relaxed_in": "r²SCAN+rVV10"}, "bulk_crystal": {"cell": {"a": 7.431, "b": 3.873, "c": 11.336, "beta": 116.13}, "sites": [["Pd", "2e", 0.0197, 0.25, 0.4145], ["Pd", "2e", 0.1342, 0.25, 0.0691], ["Ti", "2e", 0.9908, 0.25, 0.794], ["Te", "2e", 0.2439, 0.25, 0.6801], ["Te", "2e", 0.3038, 0.25, 0.3307], ["Te", "2e", 0.7262, 0.25, 0.0273]], "relaxed_in": "r²SCAN+rVV10", "starting_structure": "a calculated one from the Alexandria database"}}, "values": {"exfoliation_energy_meV_per_Å2": 26.9, "exfoliation_energy_meV_per_atom": 98, "layer_band_gap_eV": 0.0, "layer_states_at_fermi_level_per_eV_per_atom": 0.87, "layer_work_function_eV": 5.12, "layer_magnetic_order": "none", "layer_thickness_between_outermost_nuclei_Å": 4.0, "layer_strain_when_freed_percent": {"least": -1.4, "greatest": -0.3}, "layer_spacing_in_the_crystal_Å": 6.67, "shortest_contact_between_layers_Å": 3.69}, "ground_state": {"method": "r²SCAN+rVV10", "program": "dft", "energy_above_hull_meV_per_atom": 55, "magnetic_order": "none"}, "run_times": {"this_property": ["r²SCAN+rVV10 single point, 13 runs (12 atoms): from 11 s (75 k-points, cell with vacuum) to 78 s (700 k-points) on 16 vCPUs, summing to 9.3 min.", "r²SCAN+rVV10 relaxation in a fixed cell, 4 runs (12 atoms, 70 k-points, cell with vacuum): from 19 s (5 steps) to 37 s (6 steps) on 16 vCPUs (Intel Xeon), summing to 1.8 min.", "r²SCAN+rVV10 single point with band energies (12 atoms, 75 k-points, bands at 122 k-points, cell with vacuum): 35 s on 16 vCPUs (Intel Xeon).", "Together these used 3.1 vCPU-hours."]}}